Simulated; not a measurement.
{"formula": "Y3Pt4Ga4", "space_group": "Immm", "property": "electric field gradients and quadrupole couplings", "method": {"name": "r²SCAN", "program": "dft", "known_error": "These runs use's own PAW data, which differ from the ground state's."}, "notes": ["The gradients are for atoms at rest. Vzz is the tensor's principal value of largest size. A coupling is the size of eQVzz/h, for the isotope's tabulated quadrupole moment Q (Stone, IAEA, INDC(NDS)-0833, 2021). A site's number counts its element's sites in the structure's order.", "Spin–orbit coupling is left out, which can move the gradients at and beside Pt. In our tests it moved some heavy elements' by next to nothing, and Bi's in Bi₂Se₃ by over half."], "caution": "Some of these results are doubtful; see the notes after them.", "structure": {"cell": {"a": 4.109, "b": 7.122, "c": 14.211}, "sites": [["Y", "2a", 0, 0, 0], ["Y", "4j", 0.5, 0, 0.3758], ["Pt", "4h", 0, 0.2009, 0.5], ["Pt", "4i", 0, 0, 0.2152], ["Ga", "8l", 0, 0.3009, 0.3269]], "relaxed_in": "r²SCAN", "starting_structure": "a calculated one from the Alexandria database"}, "values": {"sites": {"Y1": {"Vzz_1e21_V_per_m2": -1.91, "asymmetry": 0.99}, "Y2": {"Vzz_1e21_V_per_m2": -4.81, "asymmetry": 0.95}, "Pt1": {"Vzz_1e21_V_per_m2": -30.6, "asymmetry": 0.77, "Vzz_axis": "along c"}, "Pt2": {"Vzz_1e21_V_per_m2": -13.8, "asymmetry": 0.8, "Vzz_axis": "along a"}, "Ga": {"Vzz_1e21_V_per_m2": 4.96, "asymmetry": 0.31, "isotope": "69Ga", "quadrupole_coupling_size_MHz": 20.5, "highest_NQR_line_MHz": 10.4}}}, "ground_state": {"method": "r²SCAN", "program": "dft", "energy_above_hull_meV_per_atom": 20, "magnetic_order": "none"}, "notes_on_the_results": {"notes": ["By Löwdin's projections in the DFT code, Pt1's d orbitals hold 9.05 electrons, and dxy + dx²−y² − (dxz + dyz)/2 − dz² is +0.07, with z along the axis of Vzz; Pt2's d orbitals hold 8.98 electrons, and dxy + dx²−y² − (dxz + dyz)/2 − dz² is +0.04, with z along the axis of Vzz. These counts move charge from anions to cations, so they compare only between sites with like neighbours, and to about 0.03 electron. A positive imbalance makes Vzz more positive, but uneven p orbitals, which aren't counted, often outweigh it.", "The gradient at Pt1 and Pt2 is what is left of large parts that cancel.", "At Y1, Y2 and Ga, a coarser mesh of k-points may change the gradient by up to a quarter, or by 0.04 × 10²¹ V/m² where it is small.", "We haven't compared a gradient at Pt1 and Pt2 with measurement, so the known error doesn't cover it.", "Where the asymmetry is near 1, Vzz's sign and axis say little."]}, "run_times": {"this_property": ["r²SCAN single point with electric field gradients (11 atoms, 1,024 k-points): 2.0 min on 4 vCPUs (Intel Xeon).", "r²SCAN single point with electric field gradients on a coarser k-mesh as a check (11 atoms, 432 k-points): 32 s on 4 vCPUs (Intel Xeon).", "r²SCAN single point (11 atoms, 432 k-points): 40 s on 4 vCPUs (AMD EPYC).", "Together these used 13 vCPU-minutes."]}}